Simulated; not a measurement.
{"formula": "Ba2FeZrO6", "space_group": "Fm-3m", "property": "relaxed structure and formation energy", "method": {"name": "r²SCAN+U (U = 2.5 eV on Fe)", "program": "dft", "known_error": "On oxides and halides with a U in our tests, it missed measured formation enthalpies by 0.03 eV per atom and volumes by 1% on average. Its competing phases and elements may have used any of our builds. Put on one zero, their energies agreed within 0.13 meV per atom in nine of ten, but about one magnetic run in fifty ended in another state."}, "notes": ["A learned potential took the relaxation's first steps, and DFT finished it. No distortion of lower symmetry was looked for, except any that an order of spins or orbitals brings, so the crystal may be unstable against one.", "The hull is built from a list of measured and predicted phases of these elements, in the same method. Most of those were relaxed by a learned potential and then loosely by DFT, which in a few left the potential's cell as it was.", "The energies of the metals with a U, and of O₂, F₂ and Cl₂, each have a shift that is fitted to measured formation enthalpies.", "The states at the Fermi level are averaged over about 0.1 eV.", "The formation energy is relative to bcc Ba, Fe's fitted energy, ω-Zr (not its usual form) and O₂'s fitted energy.", "Our list of phases has no other structure of this formula, so none was compared.", "r²SCAN+U can choose the wrong magnetic order, or give one to a crystal that really has none."], "caution": "Some of these results are doubtful; see the notes after them.", "structure": {"cell": {"a": 8.155}, "sites": [["Ba", "8c", 0.25, 0.25, 0.25], ["Fe", "4a", 0, 0, 0], ["Zr", "4b", 0.5, 0.5, 0.5], ["O", "24e", 0.2433, 0, 0]], "relaxed_in": "r²SCAN+U (U = 2.5 eV on Fe)", "before_relaxation": {"source": "a calculated one from the Alexandria database", "space_group": "Fm-3m", "cell": {"a": 8.291}, "sites": [["Ba", "8c", 0.25, 0.25, 0.25], ["Fe", "4a", 0, 0, 0], ["Zr", "4b", 0.5, 0.5, 0.5], ["O", "24e", 0.2446, 0, 0]]}}, "values": {"formation_energy_eV_per_atom": -2.898, "energy_above_hull_meV_per_atom": 48, "band_gap_eV": 0.0, "states_at_fermi_level_per_eV_per_atom": 0.14, "unenhanced_sommerfeld_coefficient_mJ_per_K2_per_mol_of_atoms": 0.34, "density_g_per_cm3": 6.34, "volume_Å3_per_atom": 13.56, "magnetic_order": "antiferromagnetic", "kind_of_order_is_decided_in_this_method": true, "net_moment_μB_per_formula_unit": 0.0, "dimensions_of_bonding": 3, "is_polar": false, "nearest_neighbours_Å": {"Fe–O": 1.98, "Zr–O": 2.09, "Ba–O": 2.88}, "neighbours": {"Ba": "12 O at 2.88 Å [BaO₁₂ cuboctahedron]", "Fe": "6 O at 1.98 Å [FeO₆ octahedron]", "Zr": "6 O at 2.09 Å [ZrO₆ octahedron]", "O": "1 Fe at 1.98 Å, 1 Zr at 2.09 Å (Fe–O–Zr 180°) and 4 Ba at 2.88 Å"}, "shortest_distances_of_other_pairs_Å": {"Ba–Fe": 3.53, "Ba–Zr": 3.53}, "lowest_mixture_of_other_formulas": [{"formula": "BaFeO3", "space_group": "R3m", "share_of_atoms": 0.5, "formation_energy_eV_per_atom": -2.208}, {"formula": "BaZrO3", "space_group": "Pm-3m", "share_of_atoms": 0.5, "formation_energy_eV_per_atom": -3.685, "structure_is_from": "the Materials Project"}], "energy_above_that_mixture_meV_per_atom": 48}, "notes_on_the_results": {"notes": ["Through its 12 O, Ba shares faces with 6 Ba, 4 Fe and 4 Zr, and corners with 12 Ba. Through its 6 O, Fe shares faces with 8 Ba, and corners with 6 Zr. Through its 6 O, Zr shares faces with 8 Ba, and corners with 6 Fe.", "The Fe ions lie on a symmetry axis and, by a rough count from the net moment, may have their d level partly filled, and no run started from a Jahn–Teller distortion that alternates from ion to ion. So r²SCAN+U could have missed a gap that needs such a distortion, or an order of the orbitals or charges.", "Occupations of the d shells' natural orbitals, out of 1 for each spin, with U = 2.5 eV on Fe: Fe, majority 1.00 × 3, 0.90 × 2 and minority 0.30 × 2, 0.13 × 3.", "The electrons with a U may settle in several states, and this is the lowest that a search found in this cell.", "Its electrons could fill whole bands, but these overlap the next by at least 1.02 eV.", "The crystal comes out as a metal with its U, which suits insulators: a U favours moments, and an order of charges or orbitals that would open a gap can be missed."]}, "run_times": {"relaxation_and_ground_state": ["The learned potential PET-OMat, first guess at the structure, which DFT may not use (10 atoms): 10 s on 4 vCPUs (AMD EPYC).", "r²SCAN+U single point, 12 runs (spin-polarised): from 8 s (10 atoms, 4×4×4 k-mesh) to 23 s (10 atoms, 864 k-points) on 4 vCPUs (AMD EPYC), summing to 2.8 min.", "r²SCAN+U single point, 2 runs (spin-polarised): 17 s (40 atoms, 64 k-points, light settings) and 23 s (20 atoms, 432 k-points) on 16 vCPUs (AMD EPYC).", "r²SCAN+U search for the lowest filling of the orbitals, 2 runs (spin-polarised, light settings): 7 s (10 atoms, 16 k-points) and 9 s (20 atoms, 8 k-points) on 4 vCPUs (AMD EPYC).", "r²SCAN+U relaxation (10 atoms, 7×7×7 k-mesh, spin-polarised, 5 steps): 14 s on 16 vCPUs (AMD EPYC).", "r²SCAN+U single point (10 atoms, 5×5×5 k-mesh, light settings): 4 s on 4 vCPUs (AMD EPYC).", "r²SCAN+U single point with band energies (20 atoms, 432 k-points, bands at 90 k-points, spin-polarised): 33 s on 16 vCPUs (AMD EPYC).", "Together these used 36 vCPU-minutes."]}}